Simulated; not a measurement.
{"formula": "Ce2Ru2Sn", "space_group": "Cmmm", "property": "electric field gradients and quadrupole couplings", "method": {"name": "r²SCAN", "program": "dft", "known_error": "In our tests on 74 crystals, 83 quadrupole couplings of various elements lay typically 10% from the measured ones, and within 25% four times in five, though small ones can be far off."}, "notes": ["The gradients are for atoms at rest. Vzz is the tensor's principal value of largest size. A coupling is the size of eQVzz/h, for the isotope's tabulated quadrupole moment Q (Stone, IAEA, INDC(NDS)-0833, 2021).", "Spin–orbit coupling is left out, which can move the gradients at and beside Ce and Sn. In our tests it moved some heavy elements' by next to nothing, and Bi's in Bi₂Se₃ by over half.", "The remaining notes are on the crystal's structure and ground state.", "r²SCAN leaves the 4f electron of trivalent Ce at the Fermi level, which can make an insulator a metal. A partly filled 4f shell has several states in r²SCAN, and a calculation can end in one that is up to 0.1 eV per atom above the lowest."], "caution": "Some of these results are doubtful; see the notes after them.", "values": {"sites": {"Ce": {"Vzz_1e21_V_per_m2": null}, "Ru": {"Vzz_1e21_V_per_m2": -17.6, "asymmetry": 0.28, "Vzz_axis": "along b (towards a neighbouring Sn)", "isotope": "101Ru", "quadrupole_coupling_size_MHz": 196, "highest_NQR_line_MHz": 57.9}, "Sn": {"Vzz_1e21_V_per_m2": -23.1, "asymmetry": 0.08}}}, "structure": {"cell": {"a": 3.808, "b": 15.45, "c": 3.742}, "sites": [["Ce", "4i", 0, 0.1457, 0], ["Ru", "4j", 0, 0.3244, 0.5], ["Sn", "2c", 0.5, 0, 0.5]], "relaxed_in": "r²SCAN", "starting_structure": "a calculated one from the Alexandria database"}, "ground_state": {"method": "r²SCAN", "program": "dft", "energy_above_hull_meV_per_atom": 64, "magnetic_order": "none"}, "notes_on_the_results": {"notes": ["In 10²¹ V/m², Vzz comes out as −7.73 (asymmetry 0.52) at Ce. That isn't given as a value, since the f shell may be partly filled, and this calculation can't be relied on for which of its orbitals are filled.", "By Löwdin's projections, Ru's d orbitals hold 7.42 electrons, and dxy + dx²−y² − (dxz + dyz)/2 − dz² is +0.10, with z along the axis of Vzz. These counts move charge from anions to cations, so they compare only between sites with like neighbours, and to about 0.03 electron. A positive imbalance makes Vzz more positive, but uneven p orbitals, which aren't counted, often outweigh it.", "At Sn, a coarser mesh of k-points may change the gradient by up to a quarter, or by 0.04 × 10²¹ V/m² where it is small."]}, "run_times": {"this_property": ["r²SCAN single point with electric field gradients (5 atoms, 3,584 k-points): 72 s on 16 vCPUs (Intel Xeon).", "r²SCAN single point with electric field gradients (5 atoms, 1,728 k-points): 4.2 min on 4 vCPUs (Intel Xeon).", "r²SCAN single point (5 atoms, 800 k-points): 72 s on 4 vCPUs (Intel Xeon).", "Together these used 41 vCPU-minutes."]}}